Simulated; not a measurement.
{"formula": "GaAsO4", "space_group": "P3_121", "property": "relaxed structure and ground state", "method": {"name": "revPBE", "program": "dft", "in_general": "The crystal is relaxed with density functional theory in a plane-wave PAW code, using revPBE, a GGA functional, with spin. DFT starts from a learned potential's guess (PET-MAD or PET-OMat) where that lies near the starting structure, and from the starting structure too where the guess goes far. A few collinear magnetic orders are tried wherever a moment survives, and the relaxation keeps the starting symmetry unless such an order lowers it. All this is at 0 K, for perfectly ordered crystals, without zero-point energy, spin–orbit coupling, a Hubbard U or long-range dispersion forces."}, "values": {"volume_Å3_per_atom": 15.29, "density_g_per_cm3": 3.78, "formation_energy_eV_per_atom": -1.349, "band_gap_eV": 3.16, "least_direct_gap_eV": 3.23, "magnetic_order": "none"}, "structure": {"cell": {"a": 5.2, "c": 11.755}, "sites": [["Ga", "3a", 0.4599, 0, "1/3"], ["As", "3b", 0.4602, 0, "5/6"], ["O", "6c", 0.0951, 0.6963, 0.2806], ["O", "6c", 0.1207, 0.7162, 0.7916]], "relaxed_in": "revPBE", "starting_structure": "a measured one from the Crystallography Open Database", "before_relaxation": {"space_group": "P3_121", "cell": {"a": 4.993, "c": 11.366}, "sites": [["Ga", "3a", 0.4504, 0, "1/3"], ["As", "3b", 0.4499, 0, "5/6"], ["O", "6c", 0.091, 0.6915, 0.2859], ["O", "6c", 0.0955, 0.6965, 0.7912]]}}, "measured": ["Measured at 293 K: a = 4.993 Å and c = 11.366 Å (Revue de Chimie Minerale 20, 338, 1983; COD 1518033). The relaxed volume is 12.2% larger. In the measured cell, the relaxed fractional coordinates put every atom within 0.12 Å of its measured place."], "notes_on_the_results": {"notes": ["Relaxed GaAsO₄: space group P3_121, 18 atoms in the primitive cell, 15.29 Å³ per atom, 3.78 g/cm³", "Neighbours: Ga has 4 O at 1.87 Å [GaO₄ tetrahedron, angles 106 to 114°]. As has 4 O at 1.71 Å [AsO₄ tetrahedron, angles 106 to 112°]. O1 has 1 As at 1.71 Å and 1 Ga at 1.87 Å (As–O–Ga 132°). O2 has 1 As at 1.71 Å and 1 Ga at 1.87 Å (As–O–Ga 132°).", "Formation energy: −1.349 eV per atom, from α-Ga (space group Cmce), grey As (space group R-3m) and O₂ molecules.", "Magnetism: no moments survive from a start with parallel spins.", "Band gap (revPBE): 3.16 eV, indirect, from K to Γ. The least direct gap is 3.23 eV, at Γ."]}, "run_times": {"this_calculation": ["revPBE single point, 2 runs (18 atoms): 11 s (50 k-points, spin-polarised) and 12 s (196 k-points) on 4 vCPUs (AMD EPYC).", "revPBE relaxation (18 atoms, 50 k-points, 7 steps): 13 s on 4 vCPUs (AMD EPYC).", "revPBE single point with band energies, 2 runs (18 atoms, 50 k-points): 9 s (bands at 6 k-points) and 19 s (bands at 52 k-points) on 4 vCPUs.", "Together these used 4.3 vCPU-minutes."]}}